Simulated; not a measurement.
{"formula": "Cu5Ag2", "space_group": "I4/mmm", "property": "relaxed structure and formation energy", "method": {"name": "r²SCAN", "program": "dft", "known_error": "On alloys and other crystals with few anions or none in our tests, it missed measured formation enthalpies by 0.05 eV per atom and volumes by 1.5% on average. Its competing phases and elements may have used any of our builds. Put on one zero, their energies agreed within 0.13 meV per atom in nine of ten, but about one magnetic run in fifty ended in another state."}, "notes": ["A learned potential took the relaxation's first steps, and DFT finished it. No distortion of lower symmetry was looked for, except any that an order of spins or orbitals brings, so the crystal may be unstable against one.", "The hull is built from a list of measured and predicted phases of these elements, in the same method. Most of those were relaxed by a learned potential and then loosely by DFT, which in a few left the potential's cell as it was.", "In our tests the cohesive energies of 22 transition metals missed by 0.4 eV per atom on average, and a compound carries its elements' errors in proportion.", "The states at the Fermi level are averaged over about 0.1 eV.", "A label such as Cu1 counts that element's sites, in the structure's order.", "The formation energy is relative to fcc Cu and fcc Ag.", "Our list of phases has no other structure of this formula, so none was compared."], "structure": {"cell": {"a": 2.804, "c": 23.411}, "sites": [["Cu", "2a", 0, 0, 0], ["Cu", "4e", 0, 0, 0.1254], ["Cu", "4e", 0, 0, 0.4373], ["Ag", "4e", 0, 0, 0.2962]], "relaxed_in": "r²SCAN", "before_relaxation": {"source": "a calculated one from the Open Quantum Materials Database", "space_group": "I4/mmm", "cell": {"a": 2.758, "c": 25.002}, "sites": [["Cu", "2a", 0, 0, 0], ["Cu", "4e", 0, 0, 0.1277], ["Cu", "4e", 0, 0, 0.4361], ["Ag", "4e", 0, 0, 0.2949]]}}, "values": {"formation_energy_eV_per_atom": 0.059, "energy_above_hull_meV_per_atom": 59, "cohesive_energy_eV_per_atom": 3.54, "band_gap_eV": 0.0, "states_at_fermi_level_per_eV_per_atom": 0.28, "unenhanced_sommerfeld_coefficient_mJ_per_K2_per_mol_of_atoms": 0.66, "density_g_per_cm3": 9.63, "volume_Å3_per_atom": 13.14, "magnetic_order": "none", "dimensions_of_bonding": 3, "is_polar": false, "nearest_neighbours_Å": {"Cu–Cu": 2.47, "Cu–Ag": 2.7}, "neighbours": {"Cu1": "14 Cu (8 at 2.47, 4 at 2.80 and 2 at 2.93 Å)", "Cu2": "9 Cu (4 at 2.47, 4 at 2.80 and 1 at 2.93 Å) and 4 Ag at 2.70 Å", "Cu3": "13 Cu (8 at 2.47, 4 at 2.80 and 1 at 2.94 Å)", "Ag": "4 Cu at 2.70 Å and 8 Ag (4 at 2.80 and 4 at 2.93 Å)"}, "lowest_mixture_of_other_formulas": [{"formula": "Cu", "share_of_atoms": 0.714}, {"formula": "Ag", "share_of_atoms": 0.286}], "energy_above_that_mixture_meV_per_atom": 59}, "notes_on_the_results": {"notes": ["No lower state came from starting with parallel spins."]}, "run_times": {"relaxation_and_ground_state": ["The learned potential PET-MAD, first guess at the structure, which DFT may not use (7 atoms): 10 s on 4 vCPUs (Intel Xeon).", "r²SCAN single point, 5 runs (7 atoms): from 4 s (324 k-points, light settings) to 17 s (1,323 k-points) on 4 vCPUs, summing to 46 s.", "r²SCAN relaxation (7 atoms, 400 k-points, 8 steps): 28 s on 4 vCPUs (Intel Xeon).", "r²SCAN single point with band energies (7 atoms, 484 k-points, bands at 230 k-points): 16 s on 4 vCPUs (Intel Xeon Platinum 8488C).", "Together these used 6.7 vCPU-minutes."]}}